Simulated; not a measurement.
{"formula": "AgCu2NbSe4", "space_group": "P-42m", "property": "Bader charges", "method": {"name": "r²SCAN+rVV10, with Bader's analysis of the density", "program": "our DFT code", "known_error": "In our tests on over 100 crystals, our DFT code's and VASP's mean charges of an element differed by 0.01 e in the median, and by about 0.3 e at most, in perchlorates, where our DFT code's match a calculation with all the electrons."}, "notes": ["A Bader charge is not an oxidation state: in a salt it's usually smaller, and in an alloy it also counts how the atoms share the space.", "Our own script averages the atoms' charges, and gives any maximum of the density on a bond between two like atoms of a non-metal or metalloid to those atoms.", "The remaining notes are on the crystal's structure and ground state.", "r²SCAN+rVV10 puts Cu's and Ag's filled d levels too high, so such a compound's gap is typically 0.6 to 1.1 eV too narrow, and can close."], "structure": {"cell": {"a": 5.649, "c": 6.034}, "sites": [["Ag", "1a", 0, 0, 0], ["Cu", "2f", 0.5, 0, 0.5], ["Nb", "1c", 0, 0, 0.5], ["Se", "4n", 0.2566, 0.2566, 0.274]], "relaxed_in": "r²SCAN+rVV10", "starting_structure": "a calculated one, made by putting other elements into a structure from the Materials Project or the Crystallography Open Database and relaxing it with the learned potential PET-OMat"}, "values": {"mean_charges_e": {"Ag": 0.25, "Cu": 0.35, "Nb": 1.56, "Se": -0.63}, "mean_basin_volumes_Å3": {"Ag": 23.0, "Cu": 14.7, "Nb": 14.2, "Se": 31.5}}, "ground_state": {"method": "r²SCAN+rVV10", "program": "our DFT code", "energy_above_hull_meV_per_atom": 0, "magnetic_order": "none"}, "run_times": {"this_property": ["Our DFT code, r²SCAN+rVV10 single point with Bader charges (8 atoms, 192 k-points): 29 s on 4 vCPUs (AMD EPYC)."]}}